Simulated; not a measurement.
{"step": "cyclo[C(CH3)(SiCl3)CHCHCHCH]* → (MeCp)* + SiCl3*", "abbreviations": {"MeCp": "methylcyclopentadienyl, C6H7"}, "face": "HfSi(210)", "about": "Part of a network of reactions for the thermal atomic layer deposition of HfSi on itself. The slab was cut from the crystal at rev-vdW-DF2's lattice (a = 6.878, b = 3.778, c = 5.234 Å), and is 6.0 Å thick, with its lowest 42% of atoms held and Si outermost. In rev-vdW-DF2 it had the lowest surface energy of 39 endings of 9 low-index faces that aren't polar, each in its smallest cell, at chemical potentials midway between those of the film's equilibria with its two neighbouring solids. In rev-vdW-DF2's tests of this slab with Cl, CO and an adatom, a finer k-mesh than the energies' moved an energy of adsorption by up to 0.004 eV (0.2%), a wider cell (where the site was the same) by 0.009 eV (0.5%), and more held layers by 0.07 eV (4.1%), where the percentages are of those energies' mean size.", "method": "Plane-wave PAW DFT in our DFT code. rev-vdW-DF2 made the structures and vibrations, from starts that learned potentials proposed, and r²SCAN+rVV10, optB88-vdW and RPBE are single points on those structures. optB88-vdW is close kin to rev-vdW-DF2, so their agreement shows little, and RPBE has no dispersion, so it binds large fragments too weakly. A star marks what is adsorbed. Each fragment is alone in its cell on a clean face, where a film that grows is crowded and rough. Energies are electronic, with no zero-point energy unless they say so. The slab is Hf48Si48, with its lowest 40 atoms held, in a cell of 2.14 nm² by 25 Å, with a dipole correction. Its k-mesh is 2×2 shifted for structures and 2×2 shifted for energies, which are extrapolated from a Gaussian smearing of 0.2 eV. Each energy had a search for lower electronic states. rev-vdW-DF2's also tested for a magnet, and the other methods have spin only where it found one. Wavenumbers are with the slab held still, so by the reduced mass the stretch of a bond to one of its atoms is too low, by up to about half where that atom is much the lighter. Reactants and products are each at their lowest found, and apart, from runs that aren't among those timed here. For a metal complex that any cycle doses, a whole silane, H2, O2, O3 and N2O, that is only among the forms in which it lands from the gas. Free molecules and solids were relaxed in rev-vdW-DF2 too, in cells and meshes of their own, and each method has one cutoff for them and the slab. Atoms count as bonded within 1.22 times the sum of their covalent radii plus 0.1 Å, and hollows of different stacking aren't told apart.", "search": "The learned potential PET-MAD began 18 scans and 40 guesses with the bonds half made, and refined the lowest, which it also tried at 24 other places. Another learned potential climbed from 32 copies of the lowest tops. DFT tried 2 of the lowest paths, and a lower one may exist. Moves between sites and conformers are taken to be faster than the step. One calculator jumped between all these structures, which is the likely cause of any warning on its trajectory's energy.", "known_errors": ["Against 15 barriers of small molecules on Ru, Rh, Ir and NiAl, derived from measurements (three are those of functionals that match molecular beams, one of them RPBE), the mean absolute error was 0.41 eV (46% of the mean size) in rev-vdW-DF2, 0.50 (55%) in r²SCAN+rVV10, 0.35 (39%) in optB88-vdW and 0.16 (18%) in RPBE. On average rev-vdW-DF2 put the 7 from the gas 0.56 eV (77%) too low, the 5 splittings on the surface 0.29 eV (31%) too low and the 3 recombinations 0.28 eV (22%) too high. In rev-vdW-DF2, 29 differences between them of over 0.2 eV (0.87 on average) were 58% off, and 86% had the right sign. So rev-vdW-DF2 missed our pass mark (0.2 eV and 25%, with differences under 50% off and 85% right in sign). RPBE met it. Trends between faces are barely tested. No measured case had a halogen, a precursor or a large ligand, or was on Mo or a silicide.", "A random 162 steps were searched again on PET-MAD alone, about three times as hard and from another seed. In rev-vdW-DF2 its top was over 0.1 eV lower (about 14% of a typical barrier) in 24, and that much higher in 11. Only 10 of the lower ones were converged saddles that lead to the products, and those were at most 0.5 eV lower.", "As a test of the program alone, VASP made r²SCAN+rVV10 single points on the same structures for 1099 steps of smaller fragments without spin. Its barriers differed from our DFT code's by a mean 0.004 eV (0.6% of their mean size), and by at most 0.03."], "outcome": "The top is a saddle that was converged on DFT's forces, with a negative curvature along its mode. DFT relaxations from its two sides gave the structures before and after it. Those could stop at 0.05 eV/Å, so either may be a shelf and no true minimum.", "top_above_the_reactants_eV": {"rev-vdW-DF2": 0.88, "r²SCAN+rVV10": 1.11, "optB88-vdW": 0.88, "RPBE": 1.14, "range": "0.26 eV, 26% of their mean size (0.23 eV without RPBE)"}, "top_above_the_free_molecule_eV": {"rev-vdW-DF2": -0.33, "r²SCAN+rVV10": -0.16, "optB88-vdW": -0.33, "RPBE": 1.53, "range": "1.86 eV, 317% of their mean size (0.17 eV without RPBE)", "signs": "differ, but only by RPBE's"}, "reaction_energy_eV": {"rev-vdW-DF2": -2.25, "r²SCAN+rVV10": -2.15, "optB88-vdW": -2.31, "RPBE": -2.06, "range": "0.25 eV, 11% of their mean size (0.16 eV without RPBE)", "signs": "agree"}, "rates": {"about": "By transition-state theory, at kT/h over the highest in free energy of the top and the two sides, with no tunnelling, diffusion or count of equivalent paths. Where two fragments meet, a constant is per site, and is to be multiplied by both coverages. The adsorbate's atoms vibrate harmonically on a rigid slab, with imaginary modes and those under 50 cm⁻¹ raised to that, which understates the entropy of what is loosely bound.", "°C": [200, 300, 400], "forward": {"rev-vdW-DF2_zero_point_change_to_the_top_eV": -0.06, "rev-vdW-DF2_prefactor_over_the_top_at_300_°C_per_s": "2.4e+13", "log10_rate_constant_per_s": {"rev-vdW-DF2": [4.5, 6.1, 7.2], "r²SCAN+rVV10": [2.1, 4.1, 5.5], "optB88-vdW": [4.6, 6.2, 7.3], "RPBE": [1.7, 3.8, 5.3], "range": [2.9, 2.4, 2.0], "range_without_RPBE": [2.5, 2.1, 1.8]}}, "backward": {"rev-vdW-DF2_zero_point_change_to_the_top_eV": -0.08, "rev-vdW-DF2_prefactor_over_the_top_at_300_°C_per_s": "2.2e+12", "log10_rate_constant_per_s": {"rev-vdW-DF2": [-20.2, -14.5, -10.5], "r²SCAN+rVV10": [-21.5, -15.6, -11.4], "optB88-vdW": [-20.7, -14.9, -10.9], "RPBE": [-20.9, -15.1, -11.0], "range": [1.3, 1.1, 0.9], "range_without_RPBE": [1.3, 1.1, 0.9]}}, "from_the_gas": {"about": "Of an ideal gas that is trapped at every collision, and then either leaves or takes this step, on 15 sites a nm².", "collisions_per_site_and_s_at_10_Pa": [5500.0, 5000.0, 4600.0], "log10_chance_per_collision": {"rev-vdW-DF2": [-1.6, -2.2, -2.6], "r²SCAN+rVV10": [-3.5, -3.8, -3.9], "optB88-vdW": [-1.7, -2.2, -2.6], "RPBE": [-21.4, -18.6, -16.5], "range": [19.8, 16.4, 13.9], "range_without_RPBE": [1.9, 1.6, 1.3]}}}, "in_rev-vdW-DF2": {"apart": {"cyclo[C(CH3)(SiCl3)CHCHCHCH]*": "C to 1 Si; C to 2 Hf; H to 1 Hf; C to 1 Hf (×2)", "(MeCp)*": "C to 1 Hf (×5)", "SiCl3*": "Si to 1 Hf; Cl to 1 Hf (×2)"}, "along_the_path": {"before": {"eV_against_the_top_on_the_structures_mesh": -0.88, "parting_C5–Si6_Å": 1.91, "bonded": "C to 1 Si; C to 2 Hf; H to 1 Hf; C to 1 Hf (×2)"}, "top": {"eV_against_the_top_on_the_structures_mesh": 0.0, "parting_C5–Si6_Å": 2.37, "bonded": "H to 1 Hf; Cl to 1 Hf; C to 1 Hf and 1 Si; C to 2 Hf; C to 1 Hf (×2)"}, "after": {"eV_against_the_top_on_the_structures_mesh": -2.15, "parting_C5–Si6_Å": 5.72, "bonded": "C to 1 Hf (×5); Cl to 1 Hf (×3)"}}, "at_the_top": {"bonds_to_the_slab_Å": {"H4–Hf(s)": [2.34], "Cl8–Hf(s)": [2.68], "C10–Si(s)": [1.99], "C10–Hf(s)": [2.77], "C12–Hf(s)": [2.48, 2.69], "C14–Hf(s)": [2.52], "C16–Hf(s)": [2.69]}, "own_bonds_Å": {"C1–C5": 1.51, "C5–Si6": 2.37, "Si6–Cl7": 2.1, "Si6–Cl8": 2.43, "Si6–Cl9": 2.1, "C5–C10": 1.51, "C10–C12": 1.49, "C12–C14": 1.42, "C5–C16": 1.45, "C14–C16": 1.42}, "bader_charge_e": -1.39, "bader_charges_e": {"C1": -0.03, "C5": -0.11, "Si6": 1.75, "Cl7": -0.71, "Cl8": -0.66, "Cl9": -0.72, "C10": -0.56, "C12": -0.31, "C14": -0.14, "C16": -0.15}, "work_function_eV": {"clean": 4.4, "with_it": 4.51}, "d_band_centre_of_the_bonded_atoms_when_clean_eV": 1.42, "largest_move_of_a_slab_atom_Å": 0.32, "wavenumbers_cm-1": "183i 24 42 49 63 79 102 118 138 155 165 170 204 249 257 294 308 357 392 462 487 534 597 601 761 782 796 814 850 898 950 956 990 1033 1056 1160 1194 1205 1275 1309 1367 1375 1392 1455 2658 2841 2949 2967 3033 3113 3129", "structure_Å": "C1 0.00 0.00 2.17; H2 0.54 0.95 2.06; H3 -0.69 0.10 3.02; H4 -0.69 -0.15 1.29; C5 0.89 -1.21 2.34; Si6 2.16 -0.05 3.98; Cl7 1.76 1.23 5.60; Cl8 3.05 1.56 2.39; Cl9 3.95 -1.05 4.47; C10 2.14 -1.51 1.55; H11 3.09 -1.04 1.87; C12 2.27 -2.99 1.46; H13 3.27 -3.49 1.48; C14 1.14 -3.56 2.10; H15 0.97 -4.62 2.26; C16 0.26 -2.51 2.47; H17 -0.71 -2.66 2.95; Hf(s) -0.19 0.56 -0.88; Hf(s) 3.02 1.86 -0.27; Hf(s) 0.43 -2.80 -0.19; Si(s) 2.09 -0.62 -0.23; Hf(s) 3.62 -3.17 -0.86"}}, "notes": ["cyclo[C(CH3)(SiCl3)CHCHCHCH]* is taken as it lands from the gas, with no full bond from its Si to the slab. A form with one may be much lower, and may be the one in which it lands on another face.", "Whatever has over nine atoms other than H is in a wider cell than the rest. Each energy is taken against its own cell's clean slab.", "In RPBE the reactant lies above the free molecule at this structure, so that method's rates here mean little."], "run_times": ["a search for a fragment's poses with the learned potential PET-MAD (113 atoms): 1,479 s on 16 vCPUs (Intel Xeon).", "a search for a step's saddles with the learned potential PET-MAD (113 atoms): 3,411 s on 16 vCPUs (Intel Xeon).", "rev-vdW-DF2 search for a saddle and its ends in our DFT code, with the learned potential PET-MAD choosing the steps, 2 runs (113 atoms): 2,424 to 2,665 s each on 16 vCPUs (AMD EPYC, Intel Xeon).", "rev-vdW-DF2 relaxation of a slab in our DFT code (96 atoms): 89 s on 16 vCPUs (AMD EPYC).", "rev-vdW-DF2 single point on a slab in our DFT code, with a search for lower electronic states, 3 runs (96 to 113 atoms): 130 to 369 s each on 16 vCPUs (AMD EPYC, Intel Xeon).", "r²SCAN+rVV10 single point on a slab in our DFT code, with a search for lower electronic states, 2 runs (96 to 113 atoms): 327 to 470 s each on 16 vCPUs (Intel Xeon).", "optB88-vdW single point on a slab in our DFT code, with a search for lower electronic states, 2 runs (96 to 113 atoms): 123 to 138 s each on 16 vCPUs (Intel Xeon).", "RPBE single point on a slab in our DFT code, with a search for lower electronic states, 2 runs (96 to 113 atoms): 66 to 93 s each on 16 vCPUs (AMD EPYC, Intel Xeon).", "searches for saddles and their ends with a learned potential, and not DFT (113 atoms): 40 s on one shared H100.", "rev-vdW-DF2 force constants of an adsorbate by finite differences in our DFT code, 3 runs (113 atoms): 1,605 to 6,126 s each on 16 vCPUs (Intel Xeon)."]}